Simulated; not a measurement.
{"formula": "Cu2Au4Zn5", "space_group": "P2/m", "property": "electric field gradients and quadrupole couplings", "method": {"name": "r²SCAN", "program": "dft", "known_error": "These runs use's own PAW data, which differ from the ground state's."}, "notes": ["The gradients are for atoms at rest. Vzz is the tensor's principal value of largest size. A coupling is the size of eQVzz/h, for the isotope's tabulated quadrupole moment Q (Stone, IAEA, INDC(NDS)-0833, 2021). A site's number counts its element's sites in the structure's order.", "Spin–orbit coupling is left out, which can move the gradients at and beside Au. In our tests it moved some heavy elements' by next to nothing, and Bi's in Bi₂Se₃ by over half."], "caution": "Some of these results are doubtful; see the notes after them.", "values": {"sites": {"Cu": {"Vzz_1e21_V_per_m2": 1.54, "asymmetry": 0.66, "isotope": "63Cu", "quadrupole_coupling_size_MHz": 8.21, "highest_NQR_line_MHz": 4.4}, "Au1": {"Vzz_1e21_V_per_m2": -16.6, "asymmetry": 0.57, "Vzz_axis": "along b (towards a neighbouring Au)", "isotope": "197Au", "quadrupole_coupling_size_MHz": 219, "highest_NQR_line_MHz": 115}, "Au2": {"Vzz_1e21_V_per_m2": 14.3, "asymmetry": 0.44, "Vzz_axis": "at 60° to its shortest bond (to Zn)", "isotope": "197Au", "quadrupole_coupling_size_MHz": 189, "highest_NQR_line_MHz": 97.3}, "Zn1": {"Vzz_1e21_V_per_m2": 9.61, "asymmetry": 0.48, "isotope": "67Zn", "quadrupole_coupling_size_MHz": 28.3, "highest_NQR_line_MHz": 8.17}, "Zn2": {"Vzz_1e21_V_per_m2": -3.89, "asymmetry": 0.72, "isotope": "67Zn", "quadrupole_coupling_size_MHz": 11.5, "highest_NQR_line_MHz": 3.18}, "Zn3": {"Vzz_1e21_V_per_m2": -3.59, "asymmetry": 0.88, "isotope": "67Zn", "quadrupole_coupling_size_MHz": 10.6, "highest_NQR_line_MHz": 2.85}}}, "structure": {"cell": {"a": 7.05, "b": 2.813, "c": 8.483, "beta": 90.26}, "sites": [["Cu", "2m", 0.4235, 0, 0.3709], ["Au", "2n", 0.2465, 0.5, 0.6059], ["Au", "2n", 0.2763, 0.5, 0.1269], ["Zn", "1a", 0, 0, 0], ["Zn", "2m", 0.0705, 0, 0.348], ["Zn", "2m", 0.3703, 0, 0.8652]], "relaxed_in": "r²SCAN", "starting_structure": "a calculated one from the Alexandria database"}, "ground_state": {"method": "r²SCAN", "program": "dft", "energy_above_hull_meV_per_atom": 54, "magnetic_order": "none"}, "notes_on_the_results": {"notes": ["By Löwdin's projections in the DFT code, Au1's d orbitals hold 9.76 electrons, and dxy + dx²−y² − (dxz + dyz)/2 − dz² is +0.03, with z along the axis of Vzz; Au2's d orbitals hold 9.76 electrons, and dxy + dx²−y² − (dxz + dyz)/2 − dz² is −0.01, with z along the axis of Vzz. These counts move charge from anions to cations, so they compare only between sites with like neighbours, and to about 0.03 electron. A positive imbalance makes Vzz more positive, but uneven p orbitals, which aren't counted, often outweigh it.", "The gradient at Au1 and Au2 is less sure than the known error says. Those of linear gold(I) were 11 to 38% too small, and those of square-planar gold(III) up to 1.9 mm/s off, most of all where the measured one is near zero.", "At Cu, Zn1, Zn2 and Zn3, a coarser mesh of k-points may change the gradient by up to a quarter, or by 0.04 × 10²¹ V/m² where it is small.", "Where the asymmetry is near 1, Vzz's sign and axis say little."]}, "run_times": {"this_property": ["r²SCAN single point with electric field gradients (11 atoms, 1,092 k-points): 57 s on 4 vCPUs (Intel Xeon).", "r²SCAN single point with electric field gradients on a coarser k-mesh as a check (11 atoms, 520 k-points): 26 s on 4 vCPUs (Intel Xeon).", "r²SCAN single point (11 atoms, 520 k-points): 30 s on 16 vCPUs (AMD EPYC).", "Together these used 14 vCPU-minutes."]}}